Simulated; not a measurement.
{"formula": "GeN2Br2", "space_group": "C2/m", "property": "effective masses", "method": {"name": "r²SCAN+rVV10 without spin–orbit coupling or phonons, as the bare bands' conductivity masses, averaged over each edge's carriers at 300 K", "program": "The DFT code and BoltzTraP2 26.3.1", "known_error": "In our tests against HSE06 with spin–orbit coupling, r²SCAN's mean masses were 8% off for the electrons of 12 semiconductors and 13% off for the holes of nine, which were mostly too light."}, "notes": ["The layers lie in the ab plane.", "A carrier's mass is the harmonic mean over directions.", "The distance to the next band is the least at one k-point, among the states within 0.1 eV of the edge.", "Values are capped at 50 mₑ. A heavier mass is only rough, and the interpolation's noise can make it far too light.", "Coordinates of k are in the reciprocal axes of the conventional cell.", "The remaining notes are on the crystal's structure and ground state.", "The gap in r²SCAN+rVV10 is typically 20 to 30% too narrow, by our tests."], "values": {"electron_mass_mₑ": 0.46, "electron_masses_by_direction_mₑ": {"along b": 0.31, "along a": 0.31, "normal to the ab plane": 23}, "electron_mass_within_layers_mₑ": 0.31, "electron_density_of_states_mass_mₑ": 0.9, "effective_density_of_conduction_states_at_300_K_per_cm3": 2.1e+19, "conduction_bottom_at": "zone-boundary point k = (0, 0, 0.5)", "distance_to_the_next_conduction_band_eV": 0.98, "hole_mass_mₑ": 1.9, "hole_masses_by_direction_mₑ": {"along a": 1.2, "along b": 1.3, "normal to the ab plane": "over 50"}, "hole_mass_within_layers_mₑ": 1.3, "hole_density_of_states_mass_mₑ": 8.9, "effective_density_of_valence_states_at_300_K_per_cm3": 6.7e+20, "valence_top_at": "near k = (0.35, 0.1, 0.24)", "distance_to_the_next_valence_band_eV": 1.34}, "structure": {"cell": {"a": 6.896, "b": 3.98, "c": 9.66, "beta": 98}, "sites": [["Ge", "2a", 0, 0, 0], ["N", "4i", 0.0584, 0, 0.467], ["Br", "4i", 0.3661, 0, 0.1691]], "relaxed_in": "r²SCAN+rVV10", "starting_structure": "a calculated one from the Alexandria database"}, "ground_state": {"method": "r²SCAN+rVV10", "program": "dft", "energy_above_hull_meV_per_atom": 62, "magnetic_order": "none"}, "notes_on_the_results": {"notes": ["Holes, whose edge lies at a point near k = (0.35, 0.1, 0.24): 1.23 mₑ along a, 1.29 along b and 93 normal to the ab plane, with a harmonic mean of 1.88. Within the layers the mass runs from 1.23 mₑ along a to 1.29 along b, with a harmonic mean of 1.26. Their density-of-states mass, with all bands and valleys, is 8.91 mₑ. At the edge's own wavevector, the next band lies 1.62 eV lower. Among the states within 0.1 eV of the edge, that vertical distance falls to about 1.34 eV."]}, "run_times": {"this_property": ["r²SCAN+rVV10 single point with band energies, 2 runs (5 atoms, 72 k-points): 5 s (bands at 1 k-point) and 9 s (bands at 124 k-points) on 4 vCPUs (Intel Xeon).", "r²SCAN+rVV10 single point with band energies, 4 runs (5 atoms, 72 k-points): from 4 s (bands at 266 k-points) to 7 s (bands at 320 k-points) on 16 vCPUs, summing to 23 s.", "BoltzTraP2, band interpolation and Boltzmann transport (5 atoms, 2 bands, 648 irreducible k-points): 14 s on 4 vCPUs (AMD EPYC).", "Together these used 8.0 vCPU-minutes."]}}